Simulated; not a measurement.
{"formula": "CuAuGa2O4", "space_group": "P-6m2", "property": "self-trapping of a carrier as a small polaron", "of": {"carrier": "electron"}, "method": {"name": "r²SCAN supercell at one k-point, searched from several distortions in PBEsol, with the carrier's self-interaction avoided by taking its energy from an orbital of the distorted, neutral cell and its forces from a run with a twentieth of it", "program": "VASP 6.6.1, with our DFT code for the permittivities", "known_error": "In 34 cases in oxides and halides, of which only three were free holes, it agreed with measurement on whether a carrier traps itself."}, "notes": ["A starting distortion around a single atom was calculated for Au, Ga and Cu, and for no other element.", "Only a few of the crystal's bonds and sites were distorted, so a trap elsewhere isn't ruled out.", "The values leave out spin–orbit coupling.", "The remaining notes are on the crystal's structure and ground state.", "r²SCAN binds monovalent Cu in oxides too weakly against divalent Cu and the metal, by about 0.1 eV for each Cu atom in our test against measurement. So it makes Cu₂O unstable against CuO and Cu, though the real one is stable.", "r²SCAN puts Cu's and Ag's filled d levels too high, so such a compound's gap is typically 0.8 to 1.5 eV too narrow, and can close."], "structure": {"cell": {"a": 2.986, "c": 11.879}, "sites": [["Cu", "1a", 0, 0, 0], ["Au", "1d", "1/3", "2/3", 0.5], ["Ga", "2i", "2/3", "1/3", 0.2402], ["O", "2g", 0, 0, 0.1556], ["O", "2h", "1/3", "2/3", 0.3236]], "relaxed_in": "r²SCAN", "starting_structure": "a calculated one from the Open Quantum Materials Database"}, "values": {"trapping_energy_eV": 0.0}, "ground_state": {"method": "r²SCAN", "program": "our DFT code", "energy_above_hull_meV_per_atom": 77, "magnetic_order": "none"}, "notes_on_the_results": {"notes": ["The supercell has 96 atoms, and its images lie 10.3 Å apart. In that cell, at one mean-value k-point, away from Γ, VASP relaxed four starting distortions with PBEsol, in which none bound the electron, and then the likeliest of them with r²SCAN. In r²SCAN, at that k-point, the undistorted cell's lowest empty orbital is 31% on O, 30% on Au, 21% on Ga and 18% on Cu, counting only what lies within spheres about the atoms, which would miss much of it if it is s-like.", "No self-trapped electron was found. From the likeliest starting structure it spread too far to count as localised in both functionals, even when the forces that it exerts on the atoms were artificially increased. So the trapping energy is given as 0. A large polaron, wider than the cell, isn't ruled out."]}, "run_times": {"this_property": ["Our DFT code, r²SCAN single point (8 atoms, 128 k-points): 10 s on 4 vCPUs (Intel Xeon).", "Our DFT code, r²SCAN DFPT Γ-point phonons, permittivity and Born charges with their ground state (8 atoms, 243 k-points, further k-points of its own for the field's response): 52 s on 16 vCPUs (Intel Xeon).", "pydefect, finite-size charge corrections: 4 s on 4 vCPUs (Intel Xeon)."]}}